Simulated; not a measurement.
{"formula": "HfIrPtCu", "space_group": "Pmmm", "property": "electric field gradients and quadrupole couplings", "method": {"name": "r²SCAN", "program": "dft", "known_error": "These runs use's own PAW data, which differ from the ground state's."}, "notes": ["The gradients are for atoms at rest. Vzz is the tensor's principal value of largest size. A coupling is the size of eQVzz/h, for the isotope's tabulated quadrupole moment Q (Stone, IAEA, INDC(NDS)-0833, 2021).", "Spin–orbit coupling is left out, which can move the gradients at and beside Hf, Ir and Pt. In our tests it moved some heavy elements' by next to nothing, and Bi's in Bi₂Se₃ by over half.", "We haven't compared a gradient at Pt with measurement, so the known error doesn't cover it."], "caution": "Some of these results are doubtful; see the notes after them.", "values": {"sites": {"Hf": {"Vzz_1e21_V_per_m2": -8.82, "asymmetry": 0.51, "isotope": "177Hf", "quadrupole_coupling_size_MHz": 718, "highest_NQR_line_MHz": 150}, "Ir": {"Vzz_1e21_V_per_m2": 18.9, "asymmetry": 0.71, "Vzz_axis": "along a", "isotope": "191Ir", "quadrupole_coupling_size_MHz": 372, "highest_NQR_line_MHz": 201}, "Pt": {"Vzz_1e21_V_per_m2": 23.0, "asymmetry": 0.01}, "Cu": {"Vzz_1e21_V_per_m2": -2.62, "asymmetry": 0.32, "isotope": "63Cu", "quadrupole_coupling_size_MHz": 13.9, "highest_NQR_line_MHz": 7.09}}}, "structure": {"cell": {"a": 3.709, "b": 3.972, "c": 4.103}, "sites": [["Hf", "1a", 0, 0, 0], ["Ir", "1f", 0.5, 0.5, 0], ["Pt", "1d", 0.5, 0, 0.5], ["Cu", "1g", 0, 0.5, 0.5]], "relaxed_in": "r²SCAN", "starting_structure": "a calculated one from the Alexandria database"}, "ground_state": {"method": "r²SCAN", "program": "dft", "energy_above_hull_meV_per_atom": 9, "magnetic_order": "none"}, "notes_on_the_results": {"notes": ["By Löwdin's projections in the DFT code, Ir's d orbitals hold 8.15 electrons, and dxy + dx²−y² − (dxz + dyz)/2 − dz² is −0.06, with z along the axis of Vzz. These counts move charge from anions to cations, so they compare only between sites with like neighbours, and to about 0.03 electron. A positive imbalance makes Vzz more positive, but uneven p orbitals, which aren't counted, often outweigh it.", "The gradient at Pt is what is left of large parts that cancel.", "The gradient at Ir is less sure than the known error says.", "At Hf, Pt and Cu, a coarser mesh of k-points may change the gradient by up to a quarter, or by 0.04 × 10²¹ V/m² where it is small."]}, "run_times": {"this_property": ["r²SCAN single point with electric field gradients (4 atoms, 15,960 k-points): 60 s on 16 vCPUs (Intel Xeon).", "r²SCAN single point with electric field gradients on a coarser k-mesh as a check (4 atoms, 6,160 k-points): 2.5 min on 4 vCPUs (Intel Xeon).", "r²SCAN single point (4 atoms, 3,432 k-points): 46 s on 4 vCPUs (AMD EPYC).", "Together these used 29 vCPU-minutes."]}}